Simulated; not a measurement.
{"defect": "a dangling bond on O, backed by one Si", "passivant": "CH₃", "place": "3.7 Å into the amorphous SiO₂ from interface 1, Si(001) under SiO₂", "stack": "SiO₂ on Si(001)", "series": ["one dangling bond's passivants (at H141, a dangling bond on O, backed by one Si) in a stack of SiO₂ on Si(001), by the passivant", "CH₃ on the dangling bonds in a stack of SiO₂ on Si(001)"], "model": "The clean cell has 258 atoms and is 12.2 × 12.2 Å in the plane. It repeats 18 Å of Si and 12 Å of amorphous SiO₂, with no vacuum. In the plane the Si has r²SCAN's lattice constant (a = 5.444 Å). The film is one small, fully bonded network of about 2.3 g/cm³, which stands in for the glass. The channel's atoms with one, two and three bonds to O number 2, 6 and 2 at interface 1, and 4, 5 and 2 at interface 2. The cell is one of 48 networks that were annealed by switching bonds under a model of springs, with six H atoms on chosen sorts of site. The learned potential PET-MAD relaxed the lowest, and r²SCAN chose among eight for a low energy, a clean gap, a small field in the channel and a usual density. The cell was aged until 47 anneals and pushes with PET-MAD proposed nothing that r²SCAN put 0.01 eV lower. r²SCAN then relaxed its atoms and its period. A real interface has many local structures, and this is only one.", "method": "Plane-wave PAW DFT in our DFT code, with waves that fade out about a cutoff of 510 eV and end at 561, the one k-point (¼, ¼, ¼) and 0.01 eV of Gaussian smearing. The meta-GGA r²SCAN and the screened hybrid HSE06 each relaxed all the atoms, at a fixed lattice. The learned potential PET-MAD, which knows no charge, relaxed 10 starts of the bare defect and 70 with the passivant, and proposed their forms. Rough neutral single points, and then the relaxed states' orbitals, suggested which charges could be stable with the Fermi level between about -1.6 and 2.7 eV on HSE06's scale below. No charge past ±4 was tried, nor past ±2 in a cell that differs from the clean one only by an O atom or an added H. r²SCAN relaxed the likeliest forms, and any that were built by rule, with the charge 0 or −1 when bare and 0 with the passivant. In each charge that the passivated one held, it also relaxed any new form among the lowest two that another learned potential found from those forms and 32 or more distortions. For the passivated defect that search had two rounds, whose starts and forms are counted together, repeats included. The second had more and other distortions, and handed up to twice as many forms to r²SCAN. For the bare neutral, HSE06 also had three starts with the O pushed 0.45 Å aside. HSE06 relaxed the lowest of them, and further starts. Each charge's lowest state was then solved again with a free spin and a search for lower electronic states. A charge counts only if it stays at the defect, and its periodic images are removed by this study's own solution of Komsa and Pasquarello's model for layered dielectrics. The single points are only of the charges that HSE06 holds. So small a cell can't show a shallow level. A layer's band edges are calculated apart, in the same functional on a k-mesh, and lined up by the potential at its inner atoms. They are the bulk material's, and lack a thin layer's confinement, though a monolayer's are those of the lone sheet. A crystal's have r²SCAN's shift from spin–orbit coupling, which nothing else has, and a glass's lie in the tails of its bands. No energy has vibrations or temperature.", "known_errors": "Against 10 measured activation energies of H₂'s reaction with dangling bonds and of the H's loss, with zero-point terms, HSE06 was 0.35 eV off on average (16% of their size). That missed our marks, but beat predicting no change between like cases. The others' mean misses were: HISS 0.36 eV (17%), r²SCAN 0.39 eV (18%). At the Si and Ge of a channel, its barriers counted from H₂ in the gas were on average 0.33 eV too low (21%), and its energies to free an H atom 0.48 eV too high (18%). Some of the measured barriers count from H₂ dissolved in the oxide, which could move that first error by 0.1 eV (6%) either way. Those are all in Si, SiGe, SiC or SiO₂, and no other material's, passivant's or step's energy was checked. r²SCAN's anharmonic X–H stretches were on average 2.6% from 12 measured ones, some of them on free surfaces. That failed our check, as it did no better between like cases than predicting no change. Against 10 measured levels of dangling bonds at Si and SiC under SiO₂, HSE06 was 0.58 eV off on average (28% of the gap). That failed our check, as it did no better between like cases than predicting no change. On Si its +1/0 levels were on average 0.31 eV too low (28%), and its 0/−1 levels 0.13 eV too high (12%). On SiC those of a C adatom over a second-layer C, which may not be the measured centre, were 2.01 eV too high (62%). Against 46 measured levels of main-group defects in bulk crystals, placed in the middle of such stacks' channels, HSE06 gave a value for 43, and was 0.13 eV off on average (7% of the gap). That missed our marks, but beat predicting no change between like cases. Against 24 measured levels of transition metals placed likewise, HSE06 was 0.18 eV off on average (13% of the gap). That passed our check. Against 9 measured levels in insulators, which are less surely assigned, HSE06 gave a value for 7, and was 0.54 eV off on average (8% of the insulator's calculated gap), mostly too low. That missed our marks, but beat predicting no change between like cases. Against 36 measured valence offsets at insulators, HSE06 was 0.73 eV off on average (36% of their size), mostly too low. That missed our marks, but beat predicting no change between like cases. HSE06's isotropic hyperfine couplings were a median of 22% from 9 measured ones. That missed our marks, but beat predicting no change between like cases. This stack's HSE06 barrier for holes from Si into amorphous SiO₂, as a mean over its interfaces, is 0.74 eV (17%) under the median of 4 laboratories' measurements. This stack's HSE06 barrier for electrons from the valence edge of Si into amorphous SiO₂, as a mean over its interfaces, is 0.49 eV (12%) under the median of 2 laboratories' measurements. A 4×4 k-mesh moved r²SCAN's formation energies of seven defects by up to 0.03 eV (about 1%) in a stack on Si that is 12 Å wide, and a Si vacancy's by 0.18 eV (about 5%) in one of 11 Å. The search for forms had one round unless the method says two, and it can miss a lower one, above all in a glass. After one round, a harder search put some charge over 0.1 eV lower in r²SCAN in 18 of 70 random defects, by 0.55 eV on average (19% of those formation energies) and up to 1.3. After two, a third round did so in 8 of 50 others, by 0.47 eV on average (23% of those formation energies) and up to 1.0. A state with fewer than two unpaired electrons had our DFT code's light search for lower electronic states, and its standard one lowered none of 180 such states. In 139 defects, VASP's r²SCAN levels on the same structures differed by 0.02 eV on average (0.8% of the first layer's HSE06 gap). In 73 cases drawn at random, a wider search from another seed found a passivated form over 0.1 eV lower in r²SCAN for 21, by up to 3.44 eV (74% of its binding energy). In 69 cases, VASP's r²SCAN binding energy on the same structures differed by 0.03 eV on average (0.5%).", "notes": ["The stack was built round an H atom at this site, so a larger passivant may have less room than one that was there as the insulator grew.", "In each charge the search preferred forms in which the passivant stays as a cap on that atom. One with other bonds can be lower.", "Bare: The defect may have further levels in its own layer's wider gap, since a charge whose orbital lies in the bands of Si can't be kept on it here.", "Bare: At a level outside the gap of Si, one of the two charges would in time give its carrier to those bands. It stays at the defect here, since this thin cell's gap is wider or its own atoms hold it.", "With the passivant: No other charge was run, as no form had an orbital at the defect that could take one in that range. This cell can't show a shallow level.", "With the passivant: The defect may have further levels in its own layer's wider gap, since a charge whose orbital lies in the bands of Si can't be kept on it here.", "With the passivant: In charge 0 it lies 4.8 Å into the amorphous SiO₂ from interface 1, Si(001) under SiO₂.", "Bare: In a separate study, in a cell of twice the area, charge 0 didn't stay at the defect or gave no result, so it may be bound only by the small cell."], "conventions": "Edges, levels and orbitals count from each functional's own valence edge of Si, where that layer comes nearest to the bare defect. A built-in field makes that edge vary with depth, which moves any energy that changes the charge. A binding energy is what it takes to remove the passivant, and a reaction energy is negative where passivation gives energy off. A solid element has its r²SCAN structure, a dense k-mesh, and no spin unless it's Cr, Mn, Fe, Co or Ni. An energy at an edge or at mid-gap has the Fermi level there in Si, and each defect in its lowest held charge. Atoms keep their numbers in the clean stack, added ones follow those, and z runs across the layers. Each near atom is at its periodic image nearest the defect, so a bond may cross the cell's edge. An IAO charge is an atom's charge in our DFT code's intrinsic atomic orbitals.", "band_edges_eV": {"HSE06": {"Si": {"valence": 0.0, "conduction": 1.13}, "amorphous SiO₂": {"valence": -3.67, "conduction": 3.81}}, "HISS": {"Si": {"valence": 0.0, "conduction": 1.41}, "amorphous SiO₂": {"valence": -4.17, "conduction": 4.38}}, "TASK": {"Si": {"valence": 0.0, "conduction": 1.0}, "amorphous SiO₂": {"valence": -3.46, "conduction": 5.04}}, "r²SCAN": {"Si": {"valence": 0.0, "conduction": 0.76}, "amorphous SiO₂": {"valence": -3.08, "conduction": 3.29}}, "G₀W₀ from HSE06, in the bulk crystal, on HSE06's scale, with no like correction to the defect's levels": {"known_error": "G₀W₀'s edges aren't shown to be better than the hybrids'. It has no vertex terms or vibrations, its gap of Si is 1.41 eV, or 26% over the 1.12 measured at room temperature, and a start from r²SCAN made seven crystals' gaps 6 to 15% narrower.", "Si": {"valence": -0.55, "conduction": 0.86}}}, "binding_energy_eV": {"against a free CH₃ radical": {"with both in charge 0": {"HSE06": 3.9, "HISS": 3.94}, "at the valence edge": {"HSE06": 3.11, "HISS": 3.4, "r²SCAN": 2.73}, "at mid-gap": {"HSE06": 2.55, "HISS": 2.7, "r²SCAN": 2.35}, "at the conduction edge": {"HSE06": 1.98, "HISS": 2.0, "r²SCAN": 1.97}}}, "reaction_energy_at_mid-gap_eV": {"exchanging atoms with graphite and H₂ molecules": {"HSE06": -1.44, "HISS": -1.71, "r²SCAN": -1.25}, "from CH₄, giving off 1/2 H₂": {"HSE06": -0.07, "HISS": -0.25, "r²SCAN": -0.01}}, "effect on the gap of Si": {"bare, it has the charge −1 across the gap, as a fixed charge or an ionised acceptor; with the passivant, it is neutral across the gap": ["HSE06", "HISS", "r²SCAN"]}, "lowest_held_charges_as_the_Fermi_level_rises_through_that_gap": {"bare": {"HSE06": ["−1"], "HISS": ["−1"], "TASK": ["−1"], "r²SCAN": ["−1"]}, "passivated": {"HSE06": ["0"], "HISS": ["0"], "r²SCAN": ["0"]}}, "charge_transition_levels_eV": {"bare": {"0/−1": {"HSE06": -0.79, "HISS": -0.53, "TASK": -0.93}}, "passivated": "No deep level was found."}, "agreement_of_the_functionals": {"spread_of_the_binding_energy_at_mid-gap": "0.35 eV, or 14% of HSE06's binding energy", "all_give_the_reaction_with_the_elements_one_sign": true, "all_give_one_effect_on_the_gap": true}, "bare_at_mid-gap_in_HSE06": [{"charge": "−1", "net_spin_moment_mu_B": 0, "atoms": [{"atom": "O140", "bonds_angstrom": {"Si165": 1.584, "Si149": 1.814}, "bond_angles_degrees": [138.7], "iao_charge": -0.94, "iao_charge_in_the_clean_stack": -0.85}], "new_bonds_angstrom": {"O140–Si149": 1.81}, "largest_move_of_a_host_atom_angstrom": {"within 5 Å": 1.25, "beyond": 0.64}, "included_correction_for_periodic_images_eV": 0.16}], "passivated_in_HSE06": [{"charge": "0", "net_spin_moment_mu_B": 0, "atoms": [{"atom": "C259", "bonds_angstrom": {"H262": 1.081, "H260": 1.085, "H261": 1.09, "O140": 1.419}, "bond_angles_degrees": [107.8, 108.5, 108.8, 109.1, 111.0, 111.5], "iao_charge": -0.26}, {"atom": "H260", "bonds_angstrom": {"C259": 1.085}, "iao_charge": 0.16}, {"atom": "H261", "bonds_angstrom": {"C259": 1.09}, "iao_charge": 0.17}, {"atom": "H262", "bonds_angstrom": {"C259": 1.081}, "iao_charge": 0.17}, {"atom": "O140", "bonds_angstrom": {"C259": 1.419, "Si165": 1.613}, "bond_angles_degrees": [120.9], "iao_charge": -0.68, "iao_charge_in_the_clean_stack": -0.85}], "new_bonds_angstrom": {"O140–C259": 1.42, "C259–H260": 1.08, "C259–H261": 1.09, "C259–H262": 1.08}, "largest_move_of_a_host_atom_angstrom": {"within 5 Å": 0.22, "beyond": 0.1}, "localised_orbitals": [{"eV": -3.05, "spin": "both", "filling": 1.0, "share_on_the_near_atoms": 0.93, "largest_shares": {"O140": 0.53, "H261": 0.11, "H260": 0.09}}], "included_correction_for_periodic_images_eV": 0.0, "near_atoms_angstrom": {"C259": [-0.01, 0.04, 0.04], "H262": [0.95, 0.52, 0.12], "H260": [-0.29, -0.31, 1.02], "H261": [-0.74, 0.77, -0.3], "O140": [0.1, -1.03, -0.88], "Si165": [-1.09, -2.11, -1.05], "O243": [-2.48, -1.43, -0.63], "H139": [0.57, 1.9, -2.22], "O223": [-2.64, 0.12, 1.51], "O241": [2.72, 1.16, -1.11], "O212": [-0.56, -2.4, 2.27], "Si138": [1.87, 2.37, -1.76], "O200": [-0.85, -3.41, -0.13], "Si152": [-3.47, -0.83, 0.48], "O192": [3.32, 0.38, 1.41], "Si167": [3.63, 0.22, -0.18], "O252": [3.36, -1.31, -0.6], "O249": [-0.01, 2.95, 2.2], "O237": [0.57, -0.53, 3.74], "O225": [-1.19, -2.62, -2.57], "O177": [1.67, 3.5, -0.6], "Si150": [-0.57, -1.69, 3.72], "O251": [2.06, -2.39, -2.68], "Si154": [-2.7, 0.33, 3.12], "Si149": [3.01, -2.67, -1.39]}}], "hydrogen's_vibrations_in_r²SCAN": {"charge": "0", "stretches_with_only_that_bond's_atoms_moving_per_cm": [{"bond": "C259–H262", "length_angstrom": 1.081, "with_H": {"harmonic": 3193, "anharmonic_fundamental": 3084}, "with_D": {"harmonic": 2344, "anharmonic_fundamental": 2285}}]}, "higher_forms_with_the_passivant": {"charge 0": {"r²SCAN": [{"eV_higher": 0.05, "net_spin_moment_mu_B": 0, "new_bonds_angstrom": {"O140–C259": 1.42, "C259–H260": 1.09, "C259–H261": 1.09, "C259–H262": 1.09}}]}}, "run_times": ["r²SCAN relaxation in our DFT code, 14 runs (257 to 261 atoms): 63 to 459 s each on 16 vCPUs (AMD EPYC, Intel Xeon, Intel Xeon Platinum 8488C).", "search of the defect's forms with the learned potential PET-MAD, 3 runs (257 to 261 atoms): 249 to 739 s each on 16 vCPUs (AMD EPYC).", "r²SCAN single point with a search for lower states in our DFT code, 3 runs (257 to 261 atoms): 119 to 176 s each on 16 vCPUs (AMD EPYC).", "r²SCAN rough single points on the proposed forms in our DFT code, 4 runs (257 to 261 atoms): 21 to 273 s each on 16 vCPUs (AMD EPYC, Intel Xeon).", "HSE06 relaxation in our DFT code, 5 runs (257 to 258 atoms): 20 to 125 s each on one H100.", "HSE06 single point with a search for lower states in our DFT code, 2 runs (257 to 258 atoms): 33 to 34 s each on one H200.", "HSE06 relaxation in our DFT code, 3 runs (257 atoms): 16 to 136 s each on one H200.", "HSE06 single point with a search for lower states in our DFT code (257 atoms): 68 s on one H100.", "HISS single point with a search for lower states in our DFT code (257 atoms): 69 s on one H100.", "HISS single point with a search for lower states in our DFT code, 2 runs (257 to 258 atoms): 53 to 60 s each on one H200.", "TASK single point with a search for lower states in our DFT code (257 atoms): 35 s on one H100.", "TASK single point with a search for lower states in our DFT code (258 atoms): 103 s on 16 vCPUs (AMD EPYC).", "TASK single point with a search for lower states in our DFT code (257 atoms): 11 s on one H200.", "r²SCAN relaxation in our DFT code (258 atoms): 17 s on one H200.", "relaxations with a learned potential, and not DFT, 2 runs (261 atoms): 5 to 20 s each on one shared H100.", "HSE06 relaxation in our DFT code (261 atoms): 721 s on 16 vCPUs (Intel Xeon).", "HSE06 single point with a search for lower states in our DFT code (261 atoms): 570 s on 32 vCPUs (AMD EPYC).", "HISS single point with a search for lower states in our DFT code (261 atoms): 772 s on 32 vCPUs (AMD EPYC).", "r²SCAN displacements of hydrogen in our DFT code (261 atoms): 651 s on 16 vCPUs (Intel Xeon)."]}